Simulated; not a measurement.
{"material": "amorphous Al₅₈Hf₂₁Nb₂₁ oxide", "family": "amorphous high-κ oxides", "design": {"base": "Al", "second": "Nb", "second_percent": 21, "third": "Hf", "third_percent": 21, "fourth": null, "fourth_percent": 0, "nitrogen": 0}, "nominal_atomic_percent": {"Al": 20.6, "Hf": 7.46, "Nb": 7.46, "O": 64.48}, "method": "The learned potential PET-MAD-S 1.6 cooled 6 melts of about 100 atoms (starting temperature 3100 to 4100 K) at 67 to 90 K/ps, with its pressure corrected to DFT's, to 45% of their starting temperature, and then to 300 K in a few ps. r²SCAN+rVV10 then relaxed each glass's atoms and volume at 0 K. Springs kept the hot anions from pairing. So fast a quench leaves more disorder than a real glass has, and the composition may really crystallise or unmix. VASP then calculated the cells in r²SCAN+rVV10 at one k-point, without spin. A cell counts as relaxed if no force is over 0.15 eV/Å. A learned potential proposes how the ions follow a strain or a field, and directions in which it slides are pinned. That can leave one cell's modulus a fifth too high. The moduli are Voigt's averages, an upper bound. Neighbours are counted within 1.32 times the cation's usual distance to its three nearest anions, and their means are over the cations. The mean bond length averages each kind of bond's median. The formation energy is from the elements' crystals and molecules, whose runs had their own cutoff and k-meshes, with no correction. The electrons' responses are plain r²SCAN's. The spectrum is of independent electrons on a finer mesh, with the empty bands raised by HSE06's shift. Tauc's line is fitted where α is 30,000 to 200,000 per cm, and no gap is given where it ends well below the cells' lowest transitions. The index is at 633 nm, from ε∞ in a finite field, with that spectrum's dispersion.", "check_against_measurements": {"summary": "Against measurements on dense films and bulk glasses of oxides and oxynitrides, this method's mean error, and its root-mean-square error in a change, were: density 1% low and 5% (45 cases); Young's modulus 18% low and 21% (29 cases); index 1% high and 3% (34 cases); dielectric constant κ 3% low and 37% (76 cases); Tauc gap 13% low and 23% (31 cases, and 1 with no value). Over amorphous materials of all sorts, they were 1% high and 2% for 50 bond lengths, and 1% high and 13% for 53 coordination numbers. No formation energy or thermal conductivity was compared.", "properties": {"density": {"bar": "met", "least_change_taken_as_resolved": "12%"}, "Young's modulus": {"bar": "missed, with an error in a change of 21% (23% among films), against a bar of 11% and 64% for predicting no change", "least_change_taken_as_resolved": "26%"}, "refractive index": {"bar": "missed, with an error in a change of 4.1% among films, against a bar of 3.5% and 19% for predicting no change", "least_change_taken_as_resolved": "7%"}, "dielectric constant κ": {"bar": "missed, with an error in a change of 37% (45% among films), against a bar of 15% and 90% for predicting no change", "least_change_taken_as_resolved": "57%"}, "Tauc gap": {"bar": "missed, with an error in a change of 23%, against a bar of 9% and 39% for predicting no change", "least_change_taken_as_resolved": "26%"}, "mean bond length": {"bar": "missed, with an error in a change of 2.7% among films, against a bar of 2% and 22% for predicting no change", "least_change_taken_as_resolved": "4%"}, "mean coordination number": {"bar": "missed, with an error in a change of 13% (15% among films), against a bar of 10% and 69% for predicting no change", "least_change_taken_as_resolved": "17%"}}}, "density_g_per_cm3": {"mean": 5.144, "standard_error": 0.075, "cells": 6}, "youngs_modulus_gpa": {"mean": 142.453, "standard_error": 7.063, "cells": 6}, "refractive_index": {"mean": 1.937, "standard_error": 0.014, "cells": 4}, "static_dielectric_constant": {"mean": 13.572, "standard_error": 0.326, "cells": 4}, "tauc_gap_ev": {"mean": 4.508, "standard_error": 0.05, "cells": 4}, "mean_coordination": {"mean": 5.274, "standard_error": 0.054, "cells": 6}, "mean_bond_length_angstrom": {"mean": 1.927, "standard_error": 0.005, "cells": 6}, "formation_energy_ev_per_atom": {"mean": -3.234, "standard_error": 0.007, "cells": 6}, "reuss_lower_bound_on_youngs_modulus_gpa": 133.481, "neighbours": {"Al": {"O": {"number": 4.634, "median_distance_angstrom": 1.807}}, "Hf": {"O": {"number": 6.545, "median_distance_angstrom": 2.116}}, "Nb": {"O": {"number": 5.778, "median_distance_angstrom": 1.981}}, "O": {"Al": {"number": 1.481, "median_distance_angstrom": 1.807}, "Hf": {"number": 0.748, "median_distance_angstrom": 2.116}, "Nb": {"number": 0.675, "median_distance_angstrom": 1.981}}}, "spectrum": {"note": "Near and below the gap it includes the defect states that so fast a quench leaves.", "photon_energy_ev": [3.5, 4.0, 4.5, 5.0, 5.5, 6.0, 6.5, 7.0, 7.5], "epsilon_2": [0.0, 0.0, 0.021, 0.27, 0.978, 1.714, 2.392, 2.809, 2.914]}, "notes_on_the_results": {"remarks": ["HSE06's highest filled and lowest empty levels at Γ, which may be a defect's, lie 4.31, 4.44, 4.18, 4.73 eV apart in the cells. It puts the six levels on each side of the gap 1.15 eV further apart, on average, than r²SCAN does.", "Tauc's line is fitted to the cells' mean r²SCAN spectrum of independent electrons, raised by that much, where α is 30,000 to 200,000 cm⁻¹. α first reaches 10,000 cm⁻¹ at 4.80 eV and 100,000 cm⁻¹ at 5.45 eV.", "The cells' own indices are 1.977, 1.920, 1.913, 1.938, and those cells' mean density is 5.182 g/cm³."]}, "run_times": ["melt and quench on the learned potential PET-MAD-S 1.6 (with VASP's single points, to correct its pressure), 6 runs (98 to 101 atoms): 7,113 to 9,075 s each on 4 vCPUs (AMD EPYC).", "r²SCAN+rVV10 relaxation in VASP, 6 runs (98 to 101 atoms): 276 to 491 s each on 16 vCPUs (AMD EPYC).", "r²SCAN response to a field in VASP, 4 runs (99 to 101 atoms): 749 to 2,334 s each on 16 vCPUs (AMD EPYC, Intel Xeon).", "r²SCAN+rVV10 force constants in VASP, 4 runs (99 to 101 atoms): 517 to 955 s each on 16 vCPUs (AMD EPYC).", "r²SCAN+rVV10 elastic constants in VASP, 6 runs (98 to 101 atoms): 700 to 1,748 s each on 16 vCPUs (AMD EPYC, Intel Xeon).", "HSE06 levels in VASP, 4 runs (99 to 101 atoms): 180 to 230 s each on 16 vCPUs (AMD EPYC).", "r²SCAN optical spectrum in VASP, 4 runs (99 to 101 atoms): 429 to 839 s each on 16 vCPUs (AMD EPYC, Intel Xeon)."]}